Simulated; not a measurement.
{"formula": "Ca2CuRuO6", "space_group": "C2", "property": "band gap", "method": {"name": "HSE06, without phonons or spin–orbit coupling", "program": "dft", "known_error": "In our tests on 44 magnetic insulators of 3d metals, HSE06 missed the measured gap, mostly an edge of absorption, by 0.7 eV on average, and was usually too wide."}, "notes": ["The least direct gap is taken within one spin.", "HSE06's band edges were sought on its k-mesh, at points where the ground state's bands lie at or near their edges, and where its own levels pointed to a narrower gap. So a place that symmetry doesn't fix is usually taken from those bands, and is only rough.", "Coordinates of k are in the reciprocal axes of the conventional cell.", "The remaining notes are on the crystal's structure and ground state.", "r²SCAN binds monovalent Cu in oxides too weakly against divalent Cu and the metal, by about 0.1 eV for each Cu atom in our test against measurement. So it makes Cu₂O unstable against CuO and Cu, though the real one is stable.", "r²SCAN can choose the wrong magnetic order, or give one to a crystal that really has none."], "caution": "Some of these results are doubtful; see the notes after them.", "values": {"band_gap_eV": 0.91, "gap_type": "indirect", "valence_top_at": "near k = (0.52, 0, −0.67)", "conduction_bottom_at": "Γ", "least_direct_gap_eV": 1.24, "least_direct_gap_at": "zone-boundary point k = (0.5, 0.5, −0.5)"}, "structure": {"cell": {"a": 9.307, "b": 5.393, "c": 5.46, "beta": 125.55}, "sites": [["Ca", "4c", 0.25, 0, 0.2641], ["Cu", "2a", 0, 0.4945, 0], ["Ru", "2b", 0, 0.9926, 0.5], ["O", "4c", 0.0534, 0.2416, 0.3121], ["O", "4c", 0.0562, 0.7455, 0.3069], ["O", "4c", 0.2449, 0.9741, 0.8411]], "relaxed_in": "r²SCAN", "starting_structure": "a calculated one from the Alexandria database"}, "ground_state": {"method": "r²SCAN", "program": "dft", "energy_above_hull_meV_per_atom": 58, "band_gap_eV": 0.09, "magnetic_order": "ferrimagnetic"}, "notes_on_the_results": {"notes": ["Both edges belong to the majority spin.", "HSE06 can hold up moments and open a false gap in a compound of a 4d or 5d metal that is really a metal, as many ruthenates and molybdates are.", "The remaining notes are on the crystal's structure and ground state.", "The ground state leaves out spin–orbit coupling, which is strong on Ru, and can change or remove the moments, and with them the order and any gap."]}, "run_times": {"this_property": ["HSE06 single point with band energies, 2 runs (10 atoms, 4×4×4 k-mesh, bands at 6 k-points, spin-polarised): 25 to 39 s each on 16 vCPUs (AMD EPYC).", "PBEsol+U single point, 6 runs (10 atoms, 3×3×3 k-mesh, spin-polarised): 8 to 11 s each on 4 vCPUs (AMD EPYC), summing to 55 s.", "PBEsol+U search for the lowest filling of the orbitals (10 atoms, 3×3×3 k-mesh, spin-polarised, light settings): 7 s on 4 vCPUs (AMD EPYC).", "Together these used 21 vCPU-minutes."]}}